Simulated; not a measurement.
{"material": "amorphous Hf₇₇Al₁₅Zr₈ oxynitride with 42% N", "nominal_atomic_percent": {"Al": 5.79, "Hf": 29.72, "N": 25.79, "O": 35.61, "Zr": 3.09}, "how_its_cells_were_made": "The learned potential PET-MAD-S 1.6 cooled 6 melts of about 100 atoms (starting temperature 4300 to 4500 K) at 94 to 99 K/ps, with its pressure corrected to DFT's, to 45% of their starting temperature, and then to 300 K in a few ps. VASP, in r²SCAN+rVV10 without spin, then relaxed each glass's atoms and volume at 0 K. Springs kept the hot anions from pairing. So fast a quench leaves more disorder than a real glass has, and the composition may really crystallise or unmix.", "cell": "Number 2 of 6. One cell's values scatter about the glass's.", "atoms_in_the_cell": {"Al": 6, "Hf": 30, "N": 26, "O": 36, "Zr": 3}, "structure": {"method": "A learned potential's quench, last relaxed in r²SCAN+rVV10 by our DFT code.", "cubic_cell_side_angstrom": 10.702, "positions_angstrom": {"Al": [[8.35, 4.64, 0.46], [4.05, 7.84, 8.02], [5.81, 6.66, 1.38], [8.98, 8.94, 7.51], [4.14, 9.41, 10.09], [3.79, 10.34, 6.2]], "Hf": [[8.52, 6.01, 2.95], [8.26, 6.08, 6.03], [0.95, 8.06, 6.46], [0.77, 10.64, 1.43], [5.36, 5.15, 6.19], [6.89, 9.49, 1.99], [8.94, 2.91, 5.41], [3.94, 9.61, 2.54], [0.56, 7.59, 3.34], [6.12, 1.33, 0.12], [0.99, 1.63, 6.92], [9.33, 2.05, 2.48], [4.3, 4.15, 0.17], [0.86, 4.26, 2.3], [6.31, 3.6, 3.17], [7.29, 3.02, 8.42], [10.38, 5.62, 8.67], [1.27, 10.05, 9.06], [9.28, 1.03, 10.14], [1.53, 2.52, 10.44], [0.81, 5.01, 5.48], [9.22, 7.93, 10.68], [2.71, 4.73, 8.07], [4.25, 1.84, 8.28], [5.98, 8.3, 4.98], [3.3, 5.9, 3.58], [3.2, 2.52, 3.58], [9.12, 10.28, 4.88], [1.33, 10.54, 4.28], [6.33, 0.93, 5.1]], "N": [[1.72, 9.13, 2.68], [4.86, 0.27, 9.49], [5.5, 8.15, 2.77], [10.27, 0.35, 3.16], [2.52, 3.31, 1.43], [2.7, 8.59, 9.02], [2.1, 4.24, 4.03], [10.62, 1.88, 0.91], [7.01, 4.95, 7.57], [7.69, 9.82, 6.41], [9.48, 4.38, 1.89], [1.51, 6.18, 2.04], [7.51, 0.86, 9.1], [3.09, 3.16, 9.36], [10.69, 9.54, 7.63], [6.98, 5.22, 1.87], [5.64, 2.95, 9.49], [10.28, 9.85, 10.63], [5.32, 10.55, 1.41], [10.55, 8.9, 4.85], [1.24, 6.1, 7.34], [7.73, 2.17, 3.85], [10.05, 1.2, 5.84], [8.61, 6.01, 9.89], [1.78, 6.81, 4.8], [5.18, 0.76, 6.78]], "O": [[2.32, 1.44, 5.2], [2.56, 0.55, 7.74], [3.05, 5.66, 9.92], [7.26, 10.07, 3.89], [9.94, 5.92, 4.46], [4.18, 3.71, 6.91], [2.26, 9.51, 5.8], [5.38, 8.33, 9.17], [4.7, 6.7, 4.94], [9.51, 7.24, 7.13], [8.04, 8.56, 8.96], [7.22, 7.92, 0.73], [3.59, 8.5, 0.79], [0.33, 7.1, 10.05], [7.37, 4.71, 4.73], [0.61, 4.22, 9.57], [6.61, 7.14, 6.68], [4.68, 4.36, 4.11], [5.44, 2.89, 1.43], [9.61, 4.49, 6.69], [4.65, 10.04, 4.54], [4.19, 5.84, 1.68], [9.53, 7.53, 2.0], [7.96, 0.83, 1.16], [4.68, 8.88, 6.77], [5.68, 5.81, 10.37], [10.4, 3.22, 3.98], [5.09, 1.96, 3.98], [2.12, 0.47, 10.67], [7.33, 2.28, 6.48], [2.6, 0.73, 2.79], [8.45, 3.17, 10.1], [7.74, 7.33, 4.4], [1.44, 3.51, 6.84], [0.25, 1.45, 8.88], [4.22, 6.15, 7.61]], "Zr": [[2.23, 7.04, 0.28], [6.35, 10.09, 8.11], [6.8, 6.61, 8.93]]}}, "density": {"method": "The volume that VASP's r²SCAN+rVV10 gave after the learned potential's quench.", "known_error": "It was 4% from the measured density (root mean square) in 45 oxide glasses and dense films.", "g_per_cm3": 9.12}, "thermal_conductivity": {"method": "Calculated by the harmonic theory of Allen and Feldman, in r²SCAN+rVV10 without spin, by our plane-wave PAW DFT code. That relaxed the cell's atoms again at its volume, to 0.003 eV/Å, and found its force constants by perturbation theory, at 500 eV and Γ. They were interpolated to 4×4×4 wavevectors, with the long-ranged forces of the Born charges. A mode's diffusivity sums its couplings to the others by the heat flux, and we gave that sum's delta function a Gaussian's standard deviation of 1.2 meV, which is four spacings of the lower half of the modes. The modes have Bose–Einstein statistics, and the structure is frozen at every temperature. Anharmonicity, the long free paths of sound waves, any electrons' heat and a film's interfaces are left out.", "known_error": "It usually reads low, and it failed its check on films. For about 55 bulk oxide glasses at room temperature, it gave a median 0.8 of the measured value, and 0.65 to 1.1 for eight in ten. About a quarter of those were measured as diffusivities, which we multiplied by our own heat capacities. For 19 oxide and nitride films the median was 0.8 too, but that range was 0.5 to 1.6, and it predicted the changes between one laboratory's films no better than assuming none. In–Zn and In–Ga–Zn oxides read 0.45 to 0.75, and no oxide of Hf or Zr could be checked. Other temperatures are nearly unchecked, and the cold values can be much lower still, as Si₃N₄'s was at 100 K.", "at_300_k_w_per_m_k": 0.893, "along_x_y_and_z_at_300_k_w_per_m_k": [0.92, 0.846, 0.915], "by_temperature_w_per_m_k": {"100 K": 0.439, "150 K": 0.601, "200 K": 0.728, "250 K": 0.824, "300 K": 0.893, "400 K": 0.982, "500 K": 1.03, "600 K": 1.06}}, "dielectric_response": {"method": "Perturbation theory in r²SCAN+rVV10 by our DFT code, on a shifted 2×2×2 mesh, with the ions' part from the harmonic modes at Γ. One soft mode can dominate that part in a cell.", "known_error": "These weren't themselves checked against measurements. In 356 oxide cells both constants were a median 2% above those of a method in VASP, whose static constant erred by about 25% against measured oxides. That one was 1.6 to 1.8 times too high for five of nine films with much La or Zr, and only 0.4 to 0.6 of the four highest measured constants, those of Nb₂O₅, SrTa₂O₆, LaLuO₃ and a bismuth borate.", "electronic_dielectric_constant": 5.75, "static_dielectric_constant": 31.0, "mean_born_charges_e": {"Al": 3.06, "Hf": 4.89, "N": -3.27, "O": -2.65, "Zr": 5.06}}, "run_times": ["r²SCAN+rVV10 relaxation, perturbation theory with a field and Allen–Feldman sums in our DFT code (101 atoms): 835 s on 16 vCPUs (AMD EPYC)."]}